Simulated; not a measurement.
{"formula": "ScRh3B", "space_group": "Pm-3m", "property": "pair of antisites", "of": {"defect": "Rh and Sc on each other's sites", "charge": 0}, "method": {"name": "r²SCAN supercell, relaxed in a fixed cell", "program": "dft", "known_error": "It wasn't checked against measurement; in our tests larger cells changed it by up to 0.52 eV, and may change it by more where the two atoms aren't neighbours or leave their sites."}, "notes": ["Two nearby atoms of unlike elements, from among B, Rh and Sc, were exchanged in a supercell of 60 atoms that repeats every 10.0 Å, and all atoms were relaxed in the fixed cell."], "structure": {"cell": {"a": 4.091}, "sites": [["Sc", "1a", 0, 0, 0], ["Rh", "3c", 0, 0.5, 0.5], ["B", "1b", 0.5, 0.5, 0.5]], "relaxed_in": "r²SCAN", "starting_structure": "a measured one from the Crystallography Open Database"}, "values": {"energy_to_exchange_two_nearby_atoms_eV": 5.45}, "ground_state": {"method": "r²SCAN", "program": "dft", "energy_above_hull_meV_per_atom": 0, "magnetic_order": "none"}, "notes_on_the_results": {"notes": ["The cheapest pair that stays exchanged is Rh–Sc (5.01 Å), whose exchange takes 5.45 eV.", "The mean distance to the atoms that were nearest to each site goes from 2.05 to 2.26 Å with Sc on Rh's site (2 B) and from 2.89 to 2.85 Å with Rh on Sc's site (12 Rh).", "The exchanged atoms' moments: Rh +1.9 μB, against +0.0 on its own site. Each is counted in a sphere whose size follows the atom's shortest bond, so part of a change can come from that. It has a moment of 8.52 μB.", "A learned potential (PET-OMat) gave DFT its first guesses, and found no other low minimum by pushing the atoms around this pair, leaving aside any in which it goes back. Also relaxed: B–Rh (4.57 Å), 0.48 eV higher; B–Sc (3.54 Å), 1.17 eV higher. Part of that comparison is only on the relaxation's coarser k-points. B–Rh (2.05 Å) and Rh–Sc (2.89 Å) don't count, since on relaxing one of the two atoms goes back to its own site. But the exchange of B–Rh (2.05 Å) then leaves another defect, with an atom of B 2.9 Å from the nearest B site. That takes only about 1.0 eV, on the relaxation's k-points and with no further check, so the crystal may disorder more easily than its swap suggests. B–Sc (3.54 Å), which is much dearer, fails a check, so its own energy is unsure. One Sc lies 5.8 Å away, about as far as the supercell reaches, yet its bond to one Rh, which is 5.0 Å from the defect, goes from 2.89 to 3.20 Å. So the distortion may be that of the defect and its copies together, and a lone one's may differ."]}, "run_times": {"this_property": ["The learned potential PET-OMat, relaxations of a supercell with an antisite pair, 2 runs (60 atoms): 56 s (2 defect positions) and 80 s (3 defect positions) on 16 vCPUs (AMD EPYC).", "r²SCAN relaxation in a fixed cell, 9 runs (60 atoms, 3×3×3 k-mesh): from 59 s (4 steps) to 6.5 min (16 steps) on 16 vCPUs (AMD EPYC), summing to 28 min.", "r²SCAN single point, 12 runs (60 atoms): from 77 s (3×3×3 k-mesh, spin-polarised) to 9.2 min (192 k-points, spin-polarised) on 16 vCPUs (AMD EPYC), summing to 34 min.", "r²SCAN single point, 2 runs (5 atoms): 8 s (324 k-points) and 30 s (2,304 k-points) on 4 vCPUs (AMD EPYC).", "Together these used 17 vCPU-hours.", "Its runs, timed or not, include those on the perfect crystal."]}}